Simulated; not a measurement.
{"title": "Ta dissolved in Ni₂Si", "series": ["Guests in Ni₂Si, between the sites", "Guests in Ni₂Si, on the Ni site", "Guests in Ni₂Si, on the Si site", "Ta in silicides, between the sites", "Ta in silicides, on a metal's site", "Ta in silicides, on a non-metal's site"], "method": "Plane-wave PAW DFT in our DFT code, in a neutral periodic cell of the ideal crystal, of fixed size, at 0 K, with no zero-point energy or spin–orbit coupling. The learned potential PET-OMat-S 1.0 proposed starting structures, and gives none of the values. r²SCAN relaxed them with quicker settings: a 2×2×2 k-mesh, a smearing of 0.2 eV, coarser grids, larger cores for a host's late metals, and plane waves that fade out around 390 eV. r²SCAN's energies are single points at those structures, on a 7×7×6 mesh (interpolated from a coarser one) with that cutoff at 510 eV and a search for lower electronic and magnetic states, and are extrapolated from a smearing of 0.1 eV to none. PBEsol, RPBE and optB86b-vdW gave single points on the coarse mesh, with spin only where r²SCAN has moments and with those structures stretched to each one's own lattice, and take r²SCAN's correction for the mesh. Tantalum has 13 valence electrons.", "definitions": "A solution energy is that of putting one guest atom in the crystal, and is positive where that costs energy. The guest comes from body-centred cubic Ta. A removed host atom goes to a reservoir at either of two limits. Each is where the host meets that pure element (face-centred cubic Ni; diamond-cubic Si) or, if that comes first, where the other element's vacancies cost nothing. Each method has its own limits, which are named as in r²SCAN. These are outer bounds, which ignore antisites, the host's other compounds and any that the guest would form. A relaxation volume is by how much the defect would swell the crystal at a fixed shape (which the bulk modulus also assumes), from the cell's pressure. The strain energy is roughly what that swelling would take off the solution energy, and hasn't been taken off. A route's highest saddle includes the making of any vacancy, and so is its activation energy in equilibrium, along its easiest direction. Routes and sites that aren't listed aren't compared, and may be lower.", "known_errors": "These solution energies haven't been checked against measurements. Interstitials' barriers in compounds haven't been checked against measurements. In compounds, activation energies were on average 51% off the measured ones, and 9 of 10 were too high. That misses our mark for the values. In tests, a final mesh 1.6 times as dense moved 9 solution energies by 0.03 eV on average (0.9% of their size, and 0.06 eV at most). Cells of twice the size moved 15 solution energies by 0.05 eV on average (1.4% of their size, and 0.19 eV at most). VASP in our DFT code's place moved 9 solution energies by 0.01 eV on average (0.3% of their size, and 0.03 eV at most).", "doubts": ["Some of these results are doubtful; see the notes after them."], "host": {"name": "Ni₂Si", "structure": "Co₂Si type", "space_group": "Pnma (62)", "r²SCAN lattice constants, Å": [4.93, 3.698, 7.01], "r²SCAN bulk modulus, GPa": 219, "supercell": "96 sites, at least 10.19 Å from their images", "formation energy, eV per atom": {"r²SCAN": -0.53, "PBEsol": -0.62, "RPBE": -0.51, "optB86b-vdW": -0.54}, "r²SCAN mean Bader charges, e": {"Ni": -0.28, "Si": 0.56}, "r²SCAN chemical potentials, in eV from the pure elements'": {"Ni-rich": {"Ni": 0.0, "Si": -1.58}, "Si-rich": {"Ni": -0.79, "Si": 0.0}}}, "sites": {"on the Ni site": {"solution energy, eV": {"against pure Ni": {"r²SCAN": 1.17, "PBEsol": 1.29, "RPBE": 0.98, "optB86b-vdW": 1.1}, "Ni-rich": {"r²SCAN": 1.17, "PBEsol": 1.29, "RPBE": 0.98, "optB86b-vdW": 1.1}, "Si-rich": {"r²SCAN": 0.38, "PBEsol": 0.35, "RPBE": 0.21, "optB86b-vdW": 0.29}}, "agreement": "r²SCAN, PBEsol, RPBE and optB86b-vdW put its value against pure Ni from 0.98 to 1.29 eV, a spread of 26% of r²SCAN's value.", "in r²SCAN": {"guest's nearest atoms' distances, Å": {"Si": [2.52, 2.52, 2.55, 2.64, 2.64], "Ni": [2.6, 2.61, 2.61, 2.64, 2.67, 2.74, 2.75, 2.75, 3.23, 3.23]}, "guest's Bader charge, e": 1.21, "guest's Bader volume, Å³": 12.5, "guest's moment, μB": 0.0, "relaxation volume, Å³": 10.7, "those distances in the perfect crystal, Å": {"Si": [2.32, 2.32, 2.39, 2.55, 2.55], "Ni": [2.54, 2.54, 2.54, 2.54, 2.56, 2.61, 2.69, 2.69]}, "guest's distance from the site, Å": 0.09, "largest move of a host atom, Å": 0.29, "strain energy of the fixed cell, eV": 0.08, "atoms around the guest (x y z from it, Å)": "Si -1.55 1.91 -0.56; Si -1.55 -1.91 -0.56; Si 1.02 0.00 -2.34; Ni 1.55 1.85 -0.97; Ni 1.55 -1.86 -0.97; Ni 2.52 0.00 0.68; Ni 0.65 0.00 2.55; Si 1.25 1.89 1.36; Si 1.25 -1.89 1.36; Ni -2.57 0.00 0.72; Ni -2.09 0.00 -1.78; Ni -1.09 1.85 1.72; Ni -1.09 -1.85 1.72; Ni -0.46 1.77 -2.66; Ni -0.46 -1.77 -2.66; Si -1.63 0.00 2.94", "each Wyckoff site's energy over the lowest, with the quicker settings, eV": [["4c", 0.0], ["4c", 0.63]]}}, "on the Si site": {"solution energy, eV": {"against pure Si": {"r²SCAN": 1.66, "PBEsol": 1.81, "RPBE": 1.55, "optB86b-vdW": 1.56}, "Ni-rich": {"r²SCAN": 0.08, "PBEsol": -0.06, "RPBE": 0.01, "optB86b-vdW": -0.05}, "Si-rich": {"r²SCAN": 1.66, "PBEsol": 1.81, "RPBE": 1.55, "optB86b-vdW": 1.56}}, "agreement": "r²SCAN, PBEsol, RPBE and optB86b-vdW put its value against pure Si from 1.55 to 1.81 eV, a spread of 16% of r²SCAN's value.", "in r²SCAN": {"guest's nearest atoms' distances, Å": {"Ni": [2.42, 2.42, 2.43, 2.43, 2.45, 2.46, 2.5, 2.56, 2.67, 2.68], "Si": [2.98, 3.02, 3.02]}, "guest's Bader charge, e": 1.33, "guest's Bader volume, Å³": 12.1, "guest's moment, μB": 0.0, "relaxation volume, Å³": 7.7, "those distances in the perfect crystal, Å": {"Ni": [2.29, 2.29, 2.29, 2.3, 2.32, 2.32, 2.39, 2.55, 2.55, 2.68]}, "guest's distance from the site, Å": 0.17, "largest move of a host atom, Å": 0.19, "strain energy of the fixed cell, eV": 0.04, "atoms around the guest (x y z from it, Å)": "Ni 0.78 1.96 1.19; Ni 0.78 -1.96 1.19; Ni -1.14 1.99 -0.79; Ni -1.14 -1.99 -0.79; Ni -0.72 0.00 2.34; Ni 0.00 0.00 -2.46; Ni 2.49 0.00 0.29; Ni -2.53 0.00 0.32; Ni 1.33 1.90 -1.34; Ni 1.33 -1.90 -1.34; Si -2.25 0.00 -1.96; Si -1.87 1.85 1.49; Si -1.87 -1.85 1.49; Si 2.48 0.00 -2.00; Ni 1.76 0.00 2.72"}}, "added, as an interstitial": {"solution energy, eV": {"r²SCAN": 3.8, "PBEsol": 3.98, "RPBE": 3.31, "optB86b-vdW": 3.57}, "agreement": "r²SCAN, PBEsol, RPBE and optB86b-vdW put it from 3.31 to 3.98 eV, a spread of 18% of r²SCAN's value.", "in r²SCAN": {"form": "The guest is on a site of Ni, 0.18 Å from its centre. Empty or shared site: Ni (3.3 Å from the guest). An atom of Ni (2.6 Å from the guest) lies off the sites, 2.08 Å from an atom of Si. An atom of Ni (3.9 Å from the guest) lies off the sites, 2.05 Å from an atom of Si.", "guest's nearest atoms' distances, Å": {"Si": [2.53, 2.58, 2.64, 2.65, 2.69], "Ni": [2.61, 2.64, 2.65, 2.65, 2.66, 2.7, 2.71, 2.73, 2.82, 3.1]}, "guest's Bader charge, e": 1.31, "guest's Bader volume, Å³": 12.4, "guest's moment, μB": 0.0, "relaxation volume, Å³": 27.2, "atoms around the guest (x y z from it, Å)": "Si 1.60 -1.92 0.45; Si 1.56 1.95 0.64; Ni 0.45 0.80 2.45; Ni -1.62 1.84 0.98; Si -1.30 -1.83 -1.39; Ni -1.63 -1.88 0.90; Ni -2.54 0.03 -0.75; Si -1.27 1.91 -1.33; Ni -0.68 0.06 -2.57; Si -1.37 -0.18 2.30; Ni 2.56 0.04 -0.87; Ni 1.04 1.85 -1.68; Ni 1.04 -1.78 -1.79; Ni 2.32 -0.12 1.60; Ni 0.44 -1.75 2.52; Si 1.55 0.04 -3.04", "strain energy of the fixed cell, eV": 0.49}}}, "compared": {"Ni-rich": {"lowest of these sites": {"r²SCAN": "Si site", "PBEsol": "Si site", "RPBE": "Si site", "optB86b-vdW": "Si site"}, "each route's highest saddle over the guest on its lowest site, eV": {"as an interstitial": {"r²SCAN": 5.57, "PBEsol": 5.76, "RPBE": 4.98, "optB86b-vdW": 5.28}, "by Ni vacancies": {"r²SCAN": 3.75, "PBEsol": 4.09, "RPBE": 3.46, "optB86b-vdW": 3.76}}, "lowest of these routes": {"r²SCAN": "by Ni vacancies", "PBEsol": "by Ni vacancies", "RPBE": "by Ni vacancies", "optB86b-vdW": "by Ni vacancies"}}, "Si-rich": {"lowest of these sites": {"r²SCAN": "Ni site", "PBEsol": "Ni site", "RPBE": "Ni site", "optB86b-vdW": "Ni site"}, "each route's highest saddle over the guest on its lowest site, eV": {"as an interstitial": {"r²SCAN": 5.27, "PBEsol": 5.34, "RPBE": 4.78, "optB86b-vdW": 4.93}, "by Ni vacancies": {"r²SCAN": 1.86, "PBEsol": 1.79, "RPBE": 1.71, "optB86b-vdW": 1.8}}, "lowest of these routes": {"r²SCAN": "by Ni vacancies", "PBEsol": "by Ni vacancies", "RPBE": "by Ni vacancies", "optB86b-vdW": "by Ni vacancies"}}}, "notes_on_the_results": {"doubts": ["With the lowest interstitial the whole cell distorts (its far half by 0.10 Å), so that energy may depend much on the cell's size.", "The route as an interstitial has doubts, which its own record lists."]}, "run_times": ["r²SCAN relaxation of the perfect supercell, in our DFT code (96 atoms): 31 s on 16 vCPUs (AMD EPYC).", "r²SCAN single points at the full cutoff, on the fine mesh with a search for lower electronic states, and on the coarse mesh, in our DFT code, 9 runs (96 to 97 atoms): 29 to 40 s each on one H100.", "single points in PBEsol, RPBE, optB86b-vdW, in our DFT code, 4 runs (96 to 97 atoms): 10 to 41 s each on one H100.", "relaxations of a reference crystal or molecule in each functional, in our DFT code, 8 runs (1 to 12 atoms): 5 to 52 s each on 8 vCPUs (AMD EPYC).", "a search for single sites' forms with the learned potential PET-OMat-S 1.0, which only proposes structures, 2 runs (96 atoms): 41 to 74 s each on 4 vCPUs (Intel Xeon).", "r²SCAN relaxations of one site, in our DFT code, 2 runs (96 atoms): 155 to 295 s each on 8 vCPUs (AMD EPYC).", "a search for forms and paths with the learned potential PET-OMat-S 1.0, which only proposes structures (97 atoms): 4,788 s on 8 vCPUs (AMD EPYC).", "a stretch of the search for the lowest path, which is many r²SCAN relaxations and elastic bands, in our DFT code (97 atoms): 606 s on one H100."]}